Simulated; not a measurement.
{"formula": "ZrSe", "space_group": "Pnma", "property": "orbital make-up of the electronic states", "method": {"name": "r²SCAN, with Löwdin's projections of the states", "program": "our DFT code", "known_error": "In our tests on 61 crystals, our DFT code and VASP agreed within 0.05 eV on a centre and 1 point on a share nine times in ten, but another choice of orbitals often changes a share by 10 to 60% of itself, and typically moves a centre by 0.1 eV, or by 0.3 for an early metal's d and 0.7 for a metal's p."}, "notes": ["Our DFT code projects the states on free atoms' orbitals, made orthogonal by Löwdin's method, and our own script averages over energy, so counts and shares are approximate.", "A shell's centre is the mean energy of the middle 80% of its filled states, over all its element's atoms, and its marks are the means around their 10% and 90% points. Its count includes its share of the bonds, so a formally empty shell has one too.", "Energies are from the Fermi level, and states are counted down to −17 eV. A shell may have gaps between its marks, so its centre is a mean and needn't be a level. Weight in a distant band can pull a mark far out, and the centre too.", "Densities of states are of both spins, and are converged to about 5%, except beside narrow peaks and in dips. Those at the Fermi level are averaged over about 0.1 eV, so beside a steep edge they take in its tail.", "The rest of the states lies in shells that aren't named, such as most elements' outer s, or in no orbital, as between the atoms. Most metals' empty p shells aren't projected on, so their neighbours' counts and shares take in part of that weight.", "These states are calculated without spin–orbit coupling, which would split Se 4p."], "structure": {"cell": {"a": 7.129, "b": 3.555, "c": 6.483}, "sites": [["Zr", "4c", 0.0063, 0.25, 0.2005], ["Se", "4c", 0.2187, 0.25, 0.5763]], "relaxed_in": "r²SCAN", "starting_structure": "a guess, made by putting other elements into a known structure and scaling its cell"}, "values": {"filled_shells": {"Zr 4d": {"electrons_per_atom": 3.2, "centre_eV": -2.77, "lower_mark_eV": null, "upper_mark_eV": -0.6}, "Se 4p": {"electrons_per_atom": 4.5, "centre_eV": -4.94, "lower_mark_eV": -6.5, "upper_mark_eV": -3.4}}, "states_at_the_fermi_level_per_eV_per_atom": 0.31, "mean_states_per_eV_per_atom_in_ranges_from_the_fermi_level": {"−1.5 to 0 eV": 0.57, "−0.3 to 0 eV": 0.21, "0 to 0.3 eV": 0.38, "0 to 1.5 eV": 0.6}, "shares_at_the_fermi_level_percent": {"Zr 4d": 88, "Se 4p": 6, "the rest": 6}, "states_at_the_fermi_level_per_eV_per_atom_of_its_element": {"Zr 4d": 0.55, "Se 4p": 0.037}}, "ground_state": {"method": "r²SCAN", "program": "our DFT code", "energy_above_hull_meV_per_atom": 82, "magnetic_order": "none"}, "notes_on_the_results": {"notes": ["Part of Zr 4d lies far down, among the s bands, which pull its lower mark down to −8.2 eV, so that isn't given as a value.", "Within 1.5 eV of the Fermi level the density of states, per eV and atom and averaged over about 0.1 eV, is highest (1.11) at −0.90 eV. It stays above half of that from −1.38 to −0.63 eV. Within 1.5 eV of the Fermi level it is lowest (0.15) at −0.25 eV.", "The remaining notes are on the crystal's structure and ground state.", "The crystal lies 82 meV per atom above another structure of this formula, one from the Materials Project in space group P-6m2."]}, "run_times": {"this_property": ["Our DFT code, r²SCAN single point with density of states (8 atoms, 300 k-points, 1,710-point k-mesh for the density of states): 20 s on 16 vCPUs (AMD EPYC)."]}}